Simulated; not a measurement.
{"reaction": "WF5Cl → WF5 + Cl", "what": "Loss of Cl from chloropentafluorotungsten as a radical, in the gas", "about": "Each species is calculated as one uncharged molecule in vacuum, in its lowest form found, whatever its form in a real solid, liquid or vapour. Molecules are chosen to fill series, and some have never been made.", "series": ["Loss of X from WF5X as a radical, in the gas", "Loss of Cl from WClZ5 as a radical, in the gas", "Loss of Cl from WClₙF₆₋ₙ as a radical, in the gas"], "method": {"program": "The DFT code, in Gaussian basis sets, with all electrons and scalar relativity (X2C).", "structures": "Shapes, conformers and spins were searched with the learned potential OrbMol-v2. The lowest few of each spin were then relaxed in PBE0-D3(BJ), which also gave the harmonic vibrations. That used x2c-TZVPPall on C and H, and the energies' basis on other atoms.", "energies": "Single points on those structures, each with a search for lower electronic states, in x2c-TZVPPall (quadruple zeta from K on) with added diffuse functions, and with no counterpoise correction. Open shells are unrestricted, and so is a singlet where that lowers it. Each species has the spin that is lowest in ωB97M-V, which is the main method. ωB97M(2) is a double hybrid. Its second-order term can fail badly for a partly filled d shell, above all in the first row.", "CCSD(T)": "On restricted Hartree–Fock orbitals, in x2c-TZVPPall, plus MP2's change on going to x2c-QZVPPall with added diffuse functions. Hf to Hg instead have cc-pwCVTZ-PP and cc-pwCVQZ-PP, with core potentials. The valence is correlated, with any shells just under it, and the rest is frozen. It isn't extrapolated to a complete basis.", "thermal_terms": "An ideal gas at 1 bar, of rigid rotors with PBE0-D3(BJ)'s unscaled harmonic vibrations. The entropy of modes under about 100 cm⁻¹ is damped by Grimme's formula. Only one conformer counts, so entropies and free energies of floppy molecules are rough. All the methods share these terms, and the spin–orbit shift.", "charges_and_bond_orders": "Intrinsic charges and spin populations come from the DFT code's own form of intrinsic atomic orbitals, and bond orders are Wiberg–Mayer indices in similar orbitals.", "spin_orbit_coupling": "Its shift is that of self-consistent two-component PBE0, in a triple-zeta basis with spin–orbit core potentials on heavy atoms. A light degenerate radical has its first-order lowering instead, and a free F, Cl or Br atom has its hydride's shift plus that lowering (an atom's from the DFT code's built-in PBE atom)."}, "check_against_measurements": "On 30 measured transition metals' bond enthalpies (nearly all to F, Cl or methyl, and none of them to Zr or Hf), ωB97M-V is off by a mean of 18 kJ/mol (4.8%), and passes the marks that were set beforehand. Its changes between like molecules are 23% off, and 47 of the 49 clear ones have the right sign. The other methods' mean errors are PBE0-D3(BJ) 3.7%, r²SCAN-D4 6.2%, ωB97M(2) 5.3%, CCSD(T) 3.8% on 25. CCSD(T)'s leaves out 1 case with a free Cu atom or opposed spins, withheld by a rule made after this check showed that such values can be far off.", "check_of_the_search": "Of 139 random reactions that were searched again, with 2.5 times the effort and other random starts, 0 of 263 species and 2 of 32 saddles came out over 4 kJ/mol lower. The largest fall in a barrier was 41 kJ/mol (13%). The reaction enthalpies moved by a mean of 0.1 kJ/mol (0.04%). That leaves out 1 whose repeat hadn't ended.", "products_less_reactants": {"enthalpy_at_298_K_kJ_per_mol": {"ωB97M-V": 305.8, "PBE0-D3(BJ)": 322.5, "r²SCAN-D4": 359.0, "ωB97M(2)": 321.2, "CCSD(T)": 314.4}, "agreement": "The 5 values agree on its sign. They span 53 kJ/mol, or 17% of ωB97M-V's.", "its_parts_kJ_per_mol": {"ωB97M-V electronic energy": 320.4, "spin–orbit shift": -11.4, "PBE0-D3(BJ) zero-point energy": -7.3, "heating to 298 K": 4.0}, "PBE0-D3(BJ)_entropy_at_298_K_J_per_mol_K": 160, "ωB97M-V_Gibbs_energy_at_1_bar_kJ_per_mol": {"298 K": 258, "500 K": 226, "700 K": 195}, "D3(BJ)_dispersion's_part_of_PBE0's_value_kJ_per_mol": 6.5}, "the_broken_bond_in_PBE0-D3(BJ)": {"ligand": "Cl", "distances_Å": {"W–Cl": 2.257}, "bond_order": 1.01, "relaxed_force_constant_N_per_m": 290, "ligand's_intrinsic_charge_e": -0.24, "ligand's_Bader_charge_e": -0.45, "electronic_energy_to_part_the_unrelaxed_fragments_kJ_per_mol": 436, "their_relaxation_afterwards_kJ_per_mol": {"the rest": -99, "the ligand": 0}}, "ceilings_on_the_rate": {"method": "A rough ceiling, as no path was searched: the equilibrium constant, times the rate at which the two products would rejoin if every collision of hard spheres 5 Å across did so, and at most kT/h. A barrier to rejoining, a change of spin or the need to line up makes the real rate lower, perhaps by powers of ten. It's the forward rate alone, in the high-pressure limit, so a small molecule at a reactor's pressure can be far slower, and a surface far faster. The rates aren't checked against measurements, and an error of 10 kJ/mol changes one 8-fold at 300 °C. The methods share their entropies, whose error can be tenfold too, and isn't in the spread.", "200 °C": {"log10_of_the_rate_per_s": {"ωB97M-V": -15.6, "PBE0-D3(BJ)": -17.5, "r²SCAN-D4": -21.5, "ωB97M(2)": -17.3, "CCSD(T)": -16.6}, "spread_across_methods_in_powers_of_ten": 5.9, "in_ωB97M-V": {"set_by": "the products' parting", "ΔH_kJ_per_mol": 306, "log10_of_the_prefactor_of_exp(−ΔH/RT)_per_s": 18.2}}, "300 °C": {"log10_of_the_rate_per_s": {"ωB97M-V": -9.8, "PBE0-D3(BJ)": -11.3, "r²SCAN-D4": -14.7, "ωB97M(2)": -11.2, "CCSD(T)": -10.6}, "spread_across_methods_in_powers_of_ten": 4.8, "in_ωB97M-V": {"set_by": "the products' parting", "ΔH_kJ_per_mol": 306, "log10_of_the_prefactor_of_exp(−ΔH/RT)_per_s": 18.1}}, "400 °C": {"log10_of_the_rate_per_s": {"ωB97M-V": -5.7, "PBE0-D3(BJ)": -7.0, "r²SCAN-D4": -9.8, "ωB97M(2)": -6.9, "CCSD(T)": -6.4}, "spread_across_methods_in_powers_of_ten": 4.1, "in_ωB97M-V": {"set_by": "the products' parting", "ΔH_kJ_per_mol": 306, "log10_of_the_prefactor_of_exp(−ΔH/RT)_per_s": 18.0}}}, "species": [{"species": "WF5Cl", "name": "chloropentafluorotungsten", "formula": "ClF5W", "spin": "singlet", "starts_relaxed": {"by the learned potential": 16, "by DFT, until clearly higher": 3}, "in_PBE0-D3(BJ)": {"bonds_to_the_centre": [{"ligand": "F", "count": 5, "distances_Å": {"W–F": 1.834}, "bond_order": 0.82, "relaxed_force_constant_N_per_m": 503, "ligand's_intrinsic_charge_e": -0.41}, {"ligand": "Cl", "count": 1, "distances_Å": {"W–Cl": 2.257}, "bond_order": 1.01, "relaxed_force_constant_N_per_m": 290, "ligand's_intrinsic_charge_e": -0.24}], "angles_degrees": {"Cl–W–F": [91, 180], "F–W–F": [89, 90, 177]}, "centre's_charge_e": {"intrinsic": 2.3, "Bader": 3.42}, "dipole_moment_D": 0.91, "highest_filled_level_eV": -10.59, "orbital_gap_eV": 5.86, "zero_point_energy_kJ_per_mol": 35.2, "entropy_at_298_K_J_per_mol_K": 378, "strongest_harmonic_infrared_bands_[cm⁻¹,km/mol]": [[250, 50], [405, 84], [677, 127], [708, 512], [756, 67]], "atoms_Å": "W 0.000 0.000 0.000; F -1.229 -1.311 -0.366; F 1.234 -0.867 -1.043; F 1.256 1.262 0.436; F -1.207 0.822 1.110; F 0.572 -1.001 1.433; Cl -0.704 1.227 -1.759"}}, {"species": "WF5", "name": "tungsten pentafluoride", "formula": "F5W", "spin": "doublet", "⟨S²⟩_in_ωB97M-V": 0.752, "starts_relaxed": {"by the learned potential": 16, "by DFT, until clearly higher": 5}, "in_PBE0-D3(BJ)": {"bonds_to_the_centre": [{"ligand": "F", "count": 2, "distances_Å": {"W–F": 1.826}, "bond_order": 0.88, "relaxed_force_constant_N_per_m": 272, "ligand's_intrinsic_charge_e": -0.42}, {"ligand": "F", "count": 2, "distances_Å": {"W–F": 1.882}, "bond_order": 0.73, "relaxed_force_constant_N_per_m": 450, "ligand's_intrinsic_charge_e": -0.5}, {"ligand": "F", "count": 1, "distances_Å": {"W–F": 1.805}, "bond_order": 0.89, "relaxed_force_constant_N_per_m": 545, "ligand's_intrinsic_charge_e": -0.4}], "angles_degrees": {"F–W–F": [90, 109, 125, 126, 179]}, "centre's_charge_e": {"intrinsic": 2.25, "Bader": 3.08}, "centre's_intrinsic_spin_population": 0.84, "dipole_moment_D": 0.73, "highest_filled_level_eV": -6.92, "orbital_gap_eV": 3.11, "zero_point_energy_kJ_per_mol": 27.9, "entropy_at_298_K_J_per_mol_K": 373, "strongest_harmonic_infrared_bands_[cm⁻¹,km/mol]": [[194, 22], [647, 177], [663, 285], [748, 157], [760, 21]], "atoms_Å": "W 0.000 0.000 0.000; F -0.777 -0.632 -1.526; F -0.736 -1.440 0.963; F 1.660 -0.736 0.181; F 0.746 1.425 -0.978; F -0.762 1.170 1.144"}}, {"species": "Cl", "name": "chlorine atom", "formula": "Cl", "smiles": "[Cl]", "spin": "doublet", "⟨S²⟩_in_ωB97M-V": 0.752}], "run_times": ["search over shapes, conformers and spins, with the learned potential OrbMol-v2, 2 runs (6 to 7 atoms): 25 to 34 s each on 4 vCPUs (AMD EPYC).", "PBE0-D3(BJ) relaxations and vibrations, in the DFT code, 3 runs (1 to 7 atoms): 5 to 1,628 s each on 4 vCPUs (AMD EPYC, Intel Xeon).", "single points in four functionals, with PBE0's charges and bond orders, in the DFT code, 3 runs (1 to 7 atoms): 7 to 128 s each on 4 vCPUs (AMD EPYC, Intel Xeon).", "PBE0 single points without and with spin–orbit coupling, in the DFT code, 3 runs (2 to 7 atoms): 3 to 35 s each on 4 vCPUs (AMD EPYC).", "CCSD(T) in a triple-zeta basis, and MP2 in a quadruple-zeta one, in the DFT code, 2 runs (6 to 7 atoms): 94 to 285 s each on 16 vCPUs (AMD EPYC).", "CCSD(T) in a triple-zeta basis, and MP2 in a quadruple-zeta one, in the DFT code (1 atoms): 4 s on 4 vCPUs (AMD EPYC).", "PBE0-D3(BJ) single points of the two unrelaxed fragments, in the DFT code (6 atoms): 31 s on 4 vCPUs (AMD EPYC)."]}